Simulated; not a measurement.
{"formula": "Sr2CaP2", "space_group": "Ibam", "property": "point defect", "of": {"defect": "interstitial P"}, "method": {"name": "HSE06 supercell at one k-point, with the atoms held where r²SCAN+rVV10 left them after a search in PBEsol, and corrected for its size", "program": "VASP 6.6.1, with our DFT code for the band gap and the permittivities, and pydefect 0.10.1 for the correction"}, "notes": ["Charges from +3 to −3 were calculated, in a supercell of 50 atoms whose images lie 11.9 Å apart. There, at one mean-value k-point, away from Γ, VASP relaxed 23 defect structures with PBEsol, and then, with r²SCAN+rVV10, the best at each charge that the defect held. A relaxation stops, often at its first step in the second functional, once it is predicted to gain under 4 meV more in the first or 8 meV in the second, and that gain is counted. One that runs out of steps may have up to 50 meV left. The size correction (after Kumagai and Oba) uses a static permittivity of 11 to 43 by axis.", "Only its likeliest places were calculated, so a lower one may have been missed. Only the nearest neighbours are listed, so longer bonds may be left out.", "The remaining notes are on the crystal's structure and ground state.", "The gap in r²SCAN+rVV10 is typically 20 to 30% too narrow, by our tests."], "values": {"host_band_gap_eV": 1.96, "stable_charges": [1, -1], "transition_levels": [{"charges": "+1/-1", "above_valence_band_eV": 0.68, "below_conduction_band_eV": 1.28}]}, "structure": {"cell": {"a": 7.665, "b": 11.888, "c": 6.544}, "sites": [["Sr", "8j", 0.1401, 0.3535, 0], ["Ca", "4a", 0, 0, 0.25], ["P", "8j", 0.2471, 0.1105, 0]], "relaxed_in": "r²SCAN+rVV10", "starting_structure": "a calculated one from the Alexandria database"}, "ground_state": {"method": "r²SCAN+rVV10", "program": "our DFT code", "energy_above_hull_meV_per_atom": 49, "magnetic_order": "none"}, "notes_on_the_results": {"notes": ["VASP then ran HSE06 on seven of the defect's structures and on the perfect cell, with the atoms held. Those are the states that were stable in r²SCAN or might become so, and the hybrid hasn't tested any other charge. The valence-band top is the perfect cell's highest level, moved by r²SCAN's step from its k-point to the true top, and the gap of 2.0 eV is HSE06's by our DFT code.", "As the Fermi level rises through the gap, the defect's charge goes from +1 to −1. (+1/−1) lies 0.68 eV above the valence-band top and 1.28 eV below the conduction-band bottom. It takes more than one electron at once (negative U), and there the charge 0 lies 0.15 eV higher.", "Counting from the valence-band top, the study from r²SCAN+rVV10's energies, in the same gap, has (+1/−1) at 0.65 eV.", "At a charge of −1, it has 1 P at 2.27 Å, and 2 Sr atoms have moved 0.6 to 0.8 Å off their sites. At a charge of +1, it has 2 P at 2.27 Å."], "on_the_method": {"known_error": "This sort of defect wasn't checked systematically, but donors' levels deeper than 0.1 eV were 0.3 eV from measured ones on average, and anion vacancies' 0.5 eV."}}, "run_times": {"this_property": ["Our DFT code, r²SCAN single point, 2 runs (10 atoms): 6 s (32 k-points) and 10 s (144 k-points) on 4 vCPUs (AMD EPYC).", "Our DFT code, r²SCAN single point with band energies, 3 runs (10 atoms): from 7 s (32 k-points, bands at 4 k-points) to 14 s (32 k-points, bands at 63 k-points) on 4 vCPUs, summing to 33 s.", "Our DFT code, HSE06 single point with band energies (10 atoms, 32 k-points, bands at 1 k-point): 48 s on 16 vCPUs (Intel Xeon).", "Our DFT code, r²SCAN DFPT Γ-point phonons, permittivity and Born charges with their ground state (10 atoms, 48 k-points, further k-points of its own for the field's response): 56 s on 16 vCPUs (AMD EPYC).", "Our DFT code, r²SCAN DFPT Γ-point phonons with their ground state (10 atoms, 240 k-points): 97 s on 16 vCPUs (Intel Xeon).", "pydefect, finite-size charge corrections, 36 runs: 2 to 4 s each on 4 vCPUs, summing to 87 s.", "Its runs, timed or not, include those on the perfect crystal, and the semilocal search for the defect's structures."]}}